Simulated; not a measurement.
{"formula": "CaIrAl", "space_group": "Pbcm", "property": "relaxed structure and formation energy", "method": {"name": "r²SCAN", "program": "our DFT code", "known_error": "On alloys and other crystals with few anions or none in our tests, it missed measured formation enthalpies by 0.05 eV per atom and volumes by 1.5% on average. Its competing phases and elements may have used any of our builds. Put on one zero, their energies agreed within 0.13 meV per atom in nine of ten, but about one magnetic run in fifty ended in another state."}, "notes": ["A learned potential took the relaxation's first steps, and DFT finished it. No distortion of lower symmetry was looked for, except any that an order of spins or orbitals brings, so the crystal may be unstable against one.", "The values with spin–orbit coupling rest on a further run, with no atom moved. All the others leave it out. In our tests on six compounds, our DFT code and VASP differed by 0.01 eV per atom on average in the coupling's effect on the formation energy.", "The hull is built from a list of measured and predicted phases of these elements, in the same method. Most of those were relaxed by a learned potential and then loosely by DFT, which in a few left the potential's cell as it was.", "In our tests the cohesive energies of 22 transition metals missed by 0.4 eV per atom on average, and a compound carries its elements' errors in proportion.", "The states at the Fermi level are averaged over about 0.1 eV.", "The formation energy is relative to fcc Ca, fcc Ir and fcc Al."], "structure": {"cell": {"a": 5.732, "b": 7.484, "c": 5.653}, "sites": [["Ca", "4d", 0.131, 0.0995, 0.25], ["Ir", "4d", 0.3712, 0.4822, 0.25], ["Al", "4c", 0.5903, 0.25, 0]], "relaxed_in": "r²SCAN", "before_relaxation": {"source": "a calculated one, made by putting other elements into a structure from the Materials Project or the Crystallography Open Database and relaxing it with the learned potential PET-OMat", "space_group": "Pbcm", "cell": {"a": 5.768, "b": 7.471, "c": 5.747}, "sites": [["Ca", "4d", 0.1301, 0.101, 0.25], ["Ir", "4d", 0.3702, 0.481, 0.25], ["Al", "4c", 0.5905, 0.25, 0]]}}, "values": {"formation_energy_eV_per_atom": -0.716, "energy_above_hull_meV_per_atom": 35, "cohesive_energy_eV_per_atom": 4.98, "band_gap_eV": 0.0, "states_at_fermi_level_per_eV_per_atom": 0.38, "unenhanced_sommerfeld_coefficient_mJ_per_K2_per_mol_of_atoms": 0.9, "density_g_per_cm3": 7.1, "volume_Å3_per_atom": 20.21, "magnetic_order": "none", "formation_energy_with_spin_orbit_eV_per_atom": -0.695, "band_gap_with_spin_orbit_eV": 0.0, "states_at_fermi_level_with_spin_orbit_per_eV_per_atom": 0.39, "dimensions_of_bonding": 3, "is_polar": false, "nearest_neighbours_Å": {"Ir–Al": 2.46, "Ca–Ir": 2.99}, "neighbours": {"Ca": "5 Ir at 2.99 to 3.20 Å, 6 Al (2 at 3.19, 2 at 3.37 and 2 at 3.59 Å) and 4 Ca (2 at 3.53 and 2 at 3.61 Å)", "Ir": "4 Al (2 at 2.46 and 2 at 2.57 Å), 5 Ca at 2.99 to 3.20 Å and 2 Ir at 3.20 Å", "Al": "4 Ir (2 at 2.46 and 2 at 2.57 Å), 2 Al at 2.83 Å and 6 Ca (2 at 3.19, 2 at 3.37 and 2 at 3.59 Å)"}, "lowest_mixture_of_other_formulas": [{"formula": "Ca2Ir2Al3", "space_group": "C2/m", "share_of_atoms": 0.583, "formation_energy_eV_per_atom": -0.769, "structure_is_from": "Alexandria"}, {"formula": "Ca2Ir2Al", "space_group": "C2/c", "share_of_atoms": 0.417, "formation_energy_eV_per_atom": -0.678, "structure_is_by_analogy": true}], "energy_above_that_mixture_meV_per_atom": 15}, "notes_on_the_results": {"notes": ["The crystal lies 35 meV per atom above another structure of this formula, one from our own calculations in space group P4/nmm. That structure has a formation energy of −0.751 eV per atom and 20.2 Å³ per atom, and is listed with 6 atoms in its primitive cell. On its own mesh of k-points, that structure's gap is zero in r²SCAN.", "No lower state came from starting with parallel or opposed spins."]}, "run_times": {"relaxation_and_ground_state": ["The learned potential PET-MAD, first guess at the structure, which DFT may not use (12 atoms): 12 s on 4 vCPUs (AMD EPYC).", "Our DFT code, r²SCAN single point, 9 runs (12 atoms): from 15 s (144 k-points, light settings) to 40 s (144 k-points, spin-polarised, light settings) on 4 vCPUs (AMD EPYC), summing to 4.0 min.", "Our DFT code, r²SCAN single point, 3 runs (spin-polarised, light settings): from 10 s (12 atoms, 144 k-points) to 16 s (24 atoms, 80 k-points) on 16 vCPUs (AMD EPYC), summing to 38 s.", "Our DFT code, r²SCAN relaxation, 2 runs (12 atoms): 9 s (150 k-points, 6 steps) and 15 s (360 k-points, 4 steps) on 16 vCPUs (AMD EPYC).", "Our DFT code, r²SCAN single point with band energies (12 atoms, 200 k-points, bands at 180 k-points): 13 s on 16 vCPUs (AMD EPYC).", "Our DFT code, r²SCAN single point with density of states (12 atoms, 90 k-points, 720-point k-mesh for the density of states): 9 s on 16 vCPUs (AMD EPYC).", "Our DFT code, r²SCAN+SOC single point with density of states (12 atoms, 90 k-points, 720-point k-mesh for the density of states): 32 s on 16 vCPUs (AMD EPYC).", "Together these used 48 vCPU-minutes."]}}